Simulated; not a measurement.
{"material": "amorphous Zn₅₂Ga₄₈ oxide", "nominal_atomic_percent": {"Ga": 21.43, "O": 55.36, "Zn": 23.21}, "how_its_cells_were_made": "The learned potential PET-MAD-S 1.6 cooled 6 melts of about 103 atoms (starting temperature 2900 to 3300 K) at 63 to 72 K/ps, with its pressure corrected to DFT's, to 45% of their starting temperature, and then to 300 K in a few ps. VASP, in r²SCAN+rVV10 without spin, then relaxed each glass's atoms and volume at 0 K. Springs kept the hot anions from pairing. So fast a quench leaves more disorder than a real glass has, and the composition may really crystallise or unmix.", "cells": 6, "density": {"method": "The volume that VASP's r²SCAN+rVV10 gave after the learned potential's quench.", "known_error": "It was 4% from the measured density (root mean square) in 45 oxide glasses and dense films.", "g_per_cm3": 5.26}, "thermal_conductivity": {"method": "Calculated by the harmonic theory of Allen and Feldman, in r²SCAN+rVV10 without spin, by our plane-wave PAW DFT code. That relaxed each cell's atoms again at its volume, to 0.003 eV/Å, and found its force constants by perturbation theory, at 500 eV and Γ. They were interpolated to 4×4×4 wavevectors, with the long-ranged forces of the Born charges. A mode's diffusivity sums its couplings to the others by the heat flux, and we gave that sum's delta function a Gaussian's standard deviation of 0.95 to 0.98 meV, which is four spacings of the lower half of the modes. The modes have Bose–Einstein statistics, and the structure is frozen at every temperature. Anharmonicity, the long free paths of sound waves, any electrons' heat and a film's interfaces are left out.", "known_error": "It usually reads low, and it failed its check on films. For about 55 bulk oxide glasses at room temperature, it gave a median 0.8 of the measured value, and 0.65 to 1.1 for eight in ten. About a quarter of those were measured as diffusivities, which we multiplied by our own heat capacities. For 19 oxide and nitride films the median was 0.8 too, but that range was 0.5 to 1.6, and it predicted the changes between one laboratory's films no better than assuming none. In–Zn and In–Ga–Zn oxides read 0.45 to 0.75, and no oxide of Hf or Zr could be checked. Other temperatures are nearly unchecked, and the cold values can be much lower still, as Si₃N₄'s was at 100 K.", "numerical_tests": "In tests on three to fourteen oxide cells each, other k-points, a higher cutoff or HSE06 moved the value at 300 K by under 2%. Twice the atoms moved Al₂O₃'s by 2%, and SiO₂'s by −1 ± 8%. VASP's force constants, with our own sum, agreed within 3% in two cells.", "at_300_k_w_per_m_k": 0.787, "its_standard_error_over_the_cells": 0.01, "by_cell_at_300_k_w_per_m_k": {"1": 0.778, "2": 0.759, "3": 0.77, "4": 0.836, "5": 0.811, "6": 0.768}, "thermal_diffusivity_at_300_k_mm2_per_s": 0.303, "by_temperature_w_per_m_k": {"100 K": 0.475, "150 K": 0.606, "200 K": 0.69, "250 K": 0.747, "300 K": 0.787, "400 K": 0.836, "500 K": 0.863, "600 K": 0.878}}, "minimum_thermal_conductivity": {"method": "Cahill and Pohl's formula, for comparison, with the speeds of sound from Voigt's averages of VASP's r²SCAN+rVV10 elastic constants. For those a learned potential proposed how the ions follow a strain.", "known_error": "For about 75 oxides and nitrides, the value at 300 K was a median 1.0 times the measured one, and 0.7 to 1.6 for eight in ten. Such cells' Young's moduli average about a fifth under the measured ones, so the speeds are probably a tenth low.", "longitudinal_and_transverse_speeds_km_per_s": [5.07, 2.58], "at_300_k_w_per_m_k": 0.95, "at_high_temperature_w_per_m_k": 1.1}, "thermodynamics": {"method": "Our harmonic sums over the same r²SCAN+rVV10 modes of our DFT code, at constant volume.", "known_error": "They weren't checked against measurements. They leave out anharmonicity, expansion, the glass transition and the configurational entropy.", "heat_capacity_j_per_g_k": {"100 K": 0.227, "150 K": 0.323, "200 K": 0.397, "250 K": 0.453, "300 K": 0.493, "400 K": 0.546, "500 K": 0.575, "600 K": 0.593}, "vibrational_entropy_at_300_k_j_per_k_and_mole_of_atoms": 21.7, "zero_point_energy_mev_per_atom": 64.6}, "vibrations": {"method": "Our sums over the same harmonic r²SCAN+rVV10 modes and Allen–Feldman diffusivities of our DFT code, with the cells pooled. A participation ratio is 1 where all atoms share a mode's energy equally.", "known_error": "They weren't checked against measurements. In four cells of various glasses, VASP's wavenumbers agreed within about 5 cm⁻¹ (root mean square). So small a cell describes the lowest band poorly, and overstates a localised mode's participation ratio.", "columns": ["per cent of the modes", "their mean diffusivity in mm²/s", "per cent of the conductivity at 300 K", "their mean participation ratio at Γ", "per cent of the infrared intensity at Γ, by the Born charges of every cell"], "by_wavenumber_per_cm": {"0 to 50": [1.8, 0.817, 6.4, 0.21, 0.3], "50 to 100": [9.6, 0.453, 18.4, 0.31, 1.3], "100 to 150": [12.5, 0.42, 21.7, 0.37, 2.3], "150 to 200": [10.3, 0.379, 15.8, 0.4, 3.6], "200 to 250": [8.3, 0.316, 10.2, 0.41, 4.4], "250 to 300": [7.4, 0.25, 6.9, 0.39, 4.9], "300 to 350": [6.7, 0.176, 4.1, 0.33, 7.1], "350 to 400": [5.2, 0.148, 2.5, 0.23, 7.9], "400 to 450": [4.3, 0.148, 1.9, 0.18, 11.5], "450 to 500": [5.1, 0.175, 2.5, 0.18, 13.5], "500 to 550": [5.5, 0.187, 2.7, 0.2, 11.9], "550 to 600": [5.8, 0.179, 2.4, 0.2, 10.5], "600 to 650": [5.3, 0.173, 2.0, 0.19, 7.9], "650 to 700": [5.0, 0.149, 1.4, 0.15, 6.2], "700 to 750": [4.5, 0.117, 0.9, 0.12, 3.9], "750 to 800": [2.2, 0.047, 0.2, 0.04, 2.0], "800 to 850": [0.6, 0.018, 0.0, 0.02, 0.6], "850 to 900": [0.1, 0.007, 0.0, 0.01, 0.2]}}, "dielectric_response": {"method": "Perturbation theory in r²SCAN+rVV10 by our DFT code, on a shifted 2×2×2 mesh, with the ions' part from the harmonic modes at Γ. One soft mode can dominate that part in a cell, so these are medians over every cell.", "known_error": "These weren't themselves checked against measurements. In 356 oxide cells both constants were a median 2% above those of a method in VASP, whose static constant erred by about 25% against measured oxides. That one was 1.6 to 1.8 times too high for five of nine films with much La or Zr, and only 0.4 to 0.6 of the four highest measured constants, those of Nb₂O₅, SrTa₂O₆, LaLuO₃ and a bismuth borate.", "electronic_dielectric_constant": 3.73, "static_dielectric_constant": 12.4, "mean_born_charges_e": {"Ga": 2.86, "O": -1.98, "Zn": 2.1}}, "run_times": ["r²SCAN+rVV10 relaxation, perturbation theory with a field and Allen–Feldman sums in our DFT code, 6 runs (101 to 103 atoms): 630 to 775 s each on 16 vCPUs (AMD EPYC, Intel Xeon)."]}